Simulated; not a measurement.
{"material": "amorphous HfSiO₄", "defect": "Cr in place of Si", "method": "These results are calculated by density functional theory, in the hybrid HSE06 unless a key names another functional. The film is modelled by 6 periodic cells, with no surface, which were chosen from 8 for a low energy, a wide gap and few dangling bonds. First the learned potential PET-MAD-S 1.6 quenched them from the melt at about 70 K/ps, with springs to keep hot anions from pairing. r²SCAN then aged each by keeping whichever of over 100 local disturbances lowered it, and r²SCAN+rVV10 relaxed it to zero stress. Plain r²SCAN then relaxed its atoms once more. Each site is a random Si atom of a cell. The film only relaxes about the defect, and isn't melted or annealed with it, so an impurity that was there during growth may be bonded otherwise. Our plane-wave PAW DFT code relaxed each charge at fixed volume and spin, first in r²SCAN (500 eV) from distorted starts and from the neighbouring charges' structures, and then in HSE06 (450 eV) from the best of those, and at some sites also from the bond that two holes make in the cell with nothing added, at Γ. Spin–orbit coupling and zero-point motion are left out. Charged cells have Kumagai and Oba's correction, and vertical levels that of Gake et al., both in our own code, with the film's dielectric constants from perturbation theory in r²SCAN, at Γ in one to three of its cells. A carrier that is trapped away from the defect gets a point charge of its own, even in a neutral cell. Where such a neutral has one pair and no spin, the defect's point charge is shifted by the dipole of the ions' moves. With a distant carrier the correction is rough, and can be off by more than the error stated below.", "known_error": "In our tests, mostly on vacancies, H and main-group guests in oxides and nitrides, a site's thermodynamic level in HSE06 moved by 0.05 eV in VASP at the same structures (root mean square), by 0.2 in a cell four times as large, and by 0.2 with 60% more starts, which moved a mean of six sites by 0.1. Most hardly moved, and a few by 1 eV or more. Those starts moved HSE06's vertical levels by 0.4 eV, and formation energies in both HSE06 and r²SCAN by 0.2, apart from two sites in Si₃N₄. Where we compared them, HSE06's gaps of such cells lay from about 1.5 eV under measured ones (SiO₂ and AlN) to about 1 over (Nb₂O₅), so whether a level near an edge is in a real film's gap isn't settled.", "check_against_measurements": "In HSE06, eleven vertical levels in amorphous oxides were 0.9 eV from measured absorption, photoemission and detrapping energies (root mean square), which misses our bar of 0.6, though an absorption also has the attraction that these leave out. The error in a change was 1.2 eV, against 2.1 for predicting none. HSE06's thermodynamic levels in two silicate glasses failed against redox potentials in melts: under 80% of pairs were in order, and changes were worse than predicting none. A melt compensates each charge and these cells don't, and the errors follow the defect's charge, by about 1 eV for each unit.", "definitions": "A level is the Fermi level at which two relaxed charges are equal in energy, whatever barrier lies between them. A vertical level keeps the atoms of its first charge, and has no attraction between electron and hole. Each method's edges are its own highest filled and lowest empty levels of the same cell with nothing added. They can be tail states, and they and the film's own traps can lie on the miscoordinated atoms that a fast quench leaves. U is the level at which a charge gains an electron less that at which it loses one. It is given only at sites where every carrier is on or beside the defect, and the spin on the Cr changes in both steps with no bond between anions made or broken, so its mean needn't be the difference of the mean levels. A carrier counts as spread if under about half of it lies in a sphere of 15 atoms' volume. So small a cell can't hold a shallow, hydrogen-like state. A state with no unpaired electron is spin-restricted. Each method has its own state of each charge, which is the lowest that it found before any correction, except that one with a spread carrier has to be 0.7 eV lower to count, and one with a carrier trapped elsewhere 0.5 eV. Charges that weren't tried can be lower, as the film itself can trap further carriers. A bond is any contact within 0.45 Å of the covalent radii's sum that no third atom bridges at over 80°. But two cations, or two anions, that have two N or O neighbours in common count as bonded only if they share a filled orbital near the gap. Formation energies have the Fermi level at the method's own valence edge, and exchange atoms with bcc Cr and Si. They leave out what the glass itself gained, where undoing the defect shows a gain. If the Cr held all the change, its formal valence would be the charge plus 4. An atom's spin or share is that in its Voronoi cell. Where a state lists contacts between the film's cations, two that have an N or O neighbour in common appear only if they share a filled orbital near the gap. A real bond can be missing from that list.", "charges_tried": ["+2", "+1", "0", "−1", "−2"], "site": "3 of 6", "place_angstrom": [5.05, 9.92, 6.68], "bonds_of_the_Si_that_was_there_in_r2scan": "O at 1.59, O at 1.61, O at 1.61, O at 1.68 Å", "the_host_cells_atoms_by_number_of_bonds_in_r2scan": {"Hf": {"5": 3, "6": 9, "7": 6}, "O": {"2": 35, "3": 35, "4": 2}, "Si": {"4": 18}}, "structure_before_relaxing_made_from_the_r2scan_host": {"lattice_angstrom": [[11.518, -0.113, 0.34], [-0.113, 11.461, 0.199], [0.34, 0.199, 11.289]], "positions_angstrom": {"Hf1": [7.66, 9.2, 2.18], "Hf2": [6.88, 6.23, 3.73], "Hf3": [9.66, 10.24, 7.6], "Hf4": [7.88, 3.55, 4.8], "Hf5": [10.28, 5.76, 9.98], "Hf6": [1.87, 8.16, 2.47], "Hf7": [10.61, 1.58, 5.61], "Hf8": [9.3, 8.92, 10.45], "Hf9": [7.27, 6.75, 11.38], "Hf10": [7.3, 0.22, 5.04], "Hf11": [2.53, 3.62, 5.85], "Hf12": [1.2, 1.51, 1.29], "Hf13": [2.42, 6.29, 8.42], "Hf14": [11.29, 7.45, 7.28], "Hf15": [5.84, 5.38, 6.86], "Hf16": [1.48, 0.86, 7.5], "Hf17": [9.59, 0.59, 2.69], "Hf18": [4.98, 1.98, 6.75], "O19": [6.54, 9.59, 6.0], "O20": [5.34, 0.03, 6.17], "O21": [5.98, 5.49, 8.83], "O22": [7.21, 1.67, 10.68], "O23": [5.86, 9.75, 2.57], "O24": [10.62, 7.07, 11.47], "O25": [10.53, 7.1, 2.91], "O26": [0.44, 6.56, 8.76], "O27": [6.72, 6.99, 5.91], "O28": [11.37, 9.42, 6.47], "O29": [9.76, 3.47, 5.84], "O30": [6.53, 2.09, 5.36], "O31": [7.47, 4.14, 2.76], "O32": [2.27, 10.68, 8.38], "O33": [4.5, 3.94, 6.6], "O34": [4.78, 9.69, 8.24], "O35": [9.92, 5.5, 7.9], "O36": [4.1, 11.14, 3.84], "O37": [10.92, 6.75, 5.5], "O38": [9.6, 9.0, 1.24], "O39": [0.94, 3.48, 1.36], "O40": [8.79, 10.44, 9.35], "O41": [4.07, 6.64, 6.83], "O42": [8.59, 7.06, 9.86], "O43": [3.47, 5.2, 9.66], "O44": [3.64, 10.18, 10.57], "O45": [4.86, 0.98, 9.79], "O46": [3.94, 9.11, 5.83], "O47": [4.98, 6.28, 3.23], "O48": [0.95, 9.36, 3.75], "O49": [2.9, 8.11, 9.14], "O50": [2.88, 7.24, 4.4], "O51": [5.47, 6.03, 11.29], "O52": [6.28, 4.71, 4.91], "O53": [9.72, 2.86, 8.24], "O54": [4.51, 0.02, 1.01], "O55": [0.67, 8.42, 0.95], "O56": [7.76, 8.18, 4.07], "O57": [0.88, 2.35, 5.79], "O58": [3.36, 9.27, 2.07], "O59": [7.47, 6.99, 1.95], "O60": [11.11, 0.34, 1.5], "O61": [1.78, 7.71, 6.72], "O62": [3.01, 4.6, 4.2], "O63": [3.63, 1.87, 4.95], "O64": [3.06, 2.02, 7.4], "O65": [8.87, 5.54, 4.36], "O66": [5.37, 3.51, 10.48], "O67": [1.83, 4.95, 7.04], "O68": [8.08, 4.77, 0.2], "O69": [8.18, 10.69, 3.71], "O70": [2.5, 6.3, 2.16], "O71": [0.56, 1.94, 8.87], "O72": [9.82, 1.42, 10.4], "O73": [8.67, 0.18, 6.36], "O74": [10.49, 8.63, 8.75], "O75": [10.81, 3.91, 10.33], "O76": [2.63, 1.03, 11.13], "O77": [8.84, 8.62, 6.59], "O78": [10.95, 2.26, 3.45], "O79": [10.83, 11.32, 4.65], "O80": [7.52, 8.84, 11.43], "O81": [8.19, 11.25, 1.25], "O82": [11.07, 0.33, 7.19], "O83": [8.67, 1.66, 4.22], "O84": [1.79, 11.28, 5.4], "O85": [9.98, 4.26, 1.9], "O86": [8.54, 2.22, 1.32], "O87": [6.26, 2.34, 8.23], "O88": [11.47, 4.84, 3.86], "O89": [7.74, 4.32, 6.9], "O90": [2.12, 1.01, 2.9], "Si91": [3.19, 7.68, 5.93], "Si92": [7.57, 8.34, 5.68], "Si93": [10.4, 6.05, 4.17], "Si94": [11.27, 3.71, 2.73], "Si95": [9.3, 4.13, 7.3], "Si96": [10.69, 7.78, 1.45], "Si97": [8.47, 3.89, 1.51], "Si98": [5.95, 2.17, 9.79], "Si99": [3.33, 9.64, 9.08], "Si100": [4.42, 10.41, 2.42], "Si101": [5.02, 5.05, 10.07], "Si102": [3.41, 5.94, 3.43], "Si103": [0.46, 10.37, 4.87], "Si104": [4.0, 0.22, 10.91], "Si105": [8.57, 1.3, 11.39], "Si106": [2.99, 0.63, 4.18], "Si107": [10.66, 2.5, 9.55], "Cr108": [5.05, 9.92, 6.68]}}, "gap_in_hse06_ev": 6.04, "gap_in_r2scan_ev": 4.88, "levels": [{"charges": "+2/+1", "above_valence_edge_in_hse06_ev": 0.19, "below_conduction_edge_in_hse06_ev": 5.85, "above_valence_edge_in_r2scan_ev": -0.17}, {"charges": "+1/0", "above_valence_edge_in_hse06_ev": 0.65, "below_conduction_edge_in_hse06_ev": 5.39, "above_valence_edge_in_r2scan_ev": 0.41}, {"charges": "0/−1", "above_valence_edge_in_hse06_ev": 2.65, "below_conduction_edge_in_hse06_ev": 3.39, "above_valence_edge_in_r2scan_ev": 2.25}, {"charges": "−1/−2", "above_valence_edge_in_hse06_ev": 4.19, "below_conduction_edge_in_hse06_ev": 1.85, "above_valence_edge_in_r2scan_ev": 3.54}], "vertical_levels": [{"from_charge": "+2", "to_charge": "+1", "above_valence_edge_in_hse06_ev": 1.95, "below_conduction_edge_in_hse06_ev": 4.09}, {"from_charge": "+1", "to_charge": "0", "above_valence_edge_in_hse06_ev": 1.91, "below_conduction_edge_in_hse06_ev": 4.13}, {"from_charge": "0", "to_charge": "−1", "above_valence_edge_in_hse06_ev": 4.24, "below_conduction_edge_in_hse06_ev": 1.8}, {"from_charge": "−1", "to_charge": "0", "above_valence_edge_in_hse06_ev": 1.1, "below_conduction_edge_in_hse06_ev": 4.93}, {"from_charge": "−1", "to_charge": "−2", "above_valence_edge_in_hse06_ev": 6.27, "below_conduction_edge_in_hse06_ev": -0.24, "notes_on_hse06": ["Here it lies within the conduction band."]}, {"from_charge": "−2", "to_charge": "−1", "above_valence_edge_in_hse06_ev": 2.3, "below_conduction_edge_in_hse06_ev": 3.73}], "u_by_charge_in_hse06_ev": {"+1": 0.46, "0": 2.0, "−1": 1.54}, "states_in_hse06": [{"charge": "+2", "unpaired_electrons": 0, "lowest_of_the_charges_tried_at_fermi_levels": "below 0.19 eV", "formation_energy_in_r2scan_ev": 3.11, "correction_included_in_hse06_ev": 0.88, "bonds_of_the_added_Cr": "O at 1.53, O at 1.58, O at 1.67, O at 1.75 Å", "other_minima": [{"uncorrected_energy_over_this_in_hse06_ev": -0.49, "unpaired_electrons": 2, "carriers": "some trapped elsewhere in the film"}, {"uncorrected_energy_over_this_in_hse06_ev": -0.14, "unpaired_electrons": 2, "carriers": "some trapped elsewhere in the film"}], "unpaired_electrons_tried_in_either_method": [0, 2], "starts": {"HSE06": 3, "r²SCAN": 16}, "largest_force_ev_per_angstrom": 0.015, "relaxed_positions_of_atoms_that_moved_over_0.15_angstrom": {"Hf6": [2.08, 8.26, 2.46], "Hf10": [7.48, 0.09, 4.58], "Hf12": [1.36, 1.7, 1.35], "Hf17": [9.82, 0.6, 2.5], "O19": [6.52, 9.69, 5.78], "O20": [5.01, -0.22, 7.02], "O23": [6.2, 10.28, 2.94], "O30": [6.53, 1.79, 5.27], "O32": [1.79, 10.69, 8.72], "O34": [5.52, 8.94, 8.15], "O36": [4.09, 11.06, 4.06], "O39": [1.03, 3.65, 1.42], "O44": [3.38, 10.26, 10.84], "O45": [5.05, 0.76, 9.92], "O46": [3.82, 9.07, 6.14], "O48": [1.13, 9.37, 3.78], "O49": [2.72, 8.16, 9.29], "O54": [4.52, 0.0, 1.19], "O58": [3.82, 9.11, 2.26], "O60": [11.35, 0.45, 1.35], "O66": [5.26, 3.4, 10.42], "O67": [1.84, 4.83, 7.16], "O69": [8.67, 10.54, 3.55], "O71": [0.56, 2.12, 8.8], "O73": [8.71, 0.05, 6.06], "O76": [2.85, 1.32, 11.2], "O79": [10.99, 11.36, 4.56], "O83": [8.7, 1.64, 3.98], "O86": [8.66, 2.28, 1.24], "Si91": [3.12, 7.56, 6.03], "Si99": [2.56, 9.66, 9.62], "Si100": [4.61, 10.45, 2.64], "Si104": [4.06, 0.29, 11.08], "Cr108": [5.17, 9.72, 6.88]}}, {"charge": "+1", "unpaired_electrons": 1, "carriers": "on or beside the defect", "lowest_of_the_charges_tried_at_fermi_levels": "above 0.19 eV and below 0.65 eV", "formation_energy_in_r2scan_ev": 2.94, "correction_included_in_hse06_ev": 0.25, "bonds_of_the_added_Cr": "O at 1.64, O at 1.66, O at 1.67, O at 1.78 Å", "atoms_with_most_spin": [{"atom": "Cr108", "spin": 0.96}], "other_minima": [{"uncorrected_energy_over_this_in_hse06_ev": -0.11, "unpaired_electrons": 3, "carriers": "some trapped elsewhere in the film"}], "unpaired_electrons_tried_in_either_method": [1, 3], "starts": {"HSE06": 2, "r²SCAN": 13}, "largest_force_ev_per_angstrom": 0.042, "relaxed_positions_of_atoms_that_moved_over_0.15_angstrom": {"Si99": [3.18, 9.66, 9.18]}}, {"charge": "0", "unpaired_electrons": 2, "carriers": "on or beside the defect", "lowest_of_the_charges_tried_at_fermi_levels": "above 0.65 eV and below 2.65 eV", "formation_energy_in_r2scan_ev": 3.35, "bonds_of_the_added_Cr": "O at 1.69, O at 1.73, O at 1.74, O at 1.85 Å", "atoms_with_most_spin": [{"atom": "Cr108", "spin": 1.84}], "unpaired_electrons_tried_in_either_method": [0, 2], "starts": {"HSE06": 1, "r²SCAN": 12}, "largest_force_ev_per_angstrom": 0.012, "relaxed_positions_of_atoms_that_moved_over_0.15_angstrom": {"O19": [6.7, 9.65, 5.93], "O34": [4.73, 9.62, 8.4], "O46": [3.79, 9.1, 5.84]}}, {"charge": "−1", "unpaired_electrons": 3, "carriers": "on or beside the defect", "lowest_of_the_charges_tried_at_fermi_levels": "above 2.65 eV and below 4.19 eV", "formation_energy_in_r2scan_ev": 5.6, "correction_included_in_hse06_ev": 0.12, "bonds_of_the_added_Cr": "O at 1.77, O at 1.81, O at 1.83, O at 1.99 Å", "atoms_with_most_spin": [{"atom": "Cr108", "spin": 2.77}], "unpaired_electrons_tried_in_either_method": [1, 3], "starts": {"HSE06": 1, "r²SCAN": 14}, "largest_force_ev_per_angstrom": 0.023, "relaxed_positions_of_atoms_that_moved_over_0.15_angstrom": {"O19": [6.7, 9.67, 5.67], "O20": [5.66, 0.07, 6.37], "O32": [1.99, 10.68, 8.53], "O34": [4.49, 9.66, 8.56], "O44": [3.28, 10.27, 10.76], "O49": [2.58, 8.11, 9.33], "O56": [7.92, 8.11, 3.99], "O58": [3.45, 9.18, 2.16], "O76": [2.68, 1.27, 11.21], "Si99": [3.03, 9.64, 9.27], "Cr108": [5.17, 9.8, 6.93]}}, {"charge": "−2", "unpaired_electrons": 4, "carriers": "on or beside the defect", "lowest_of_the_charges_tried_at_fermi_levels": "above 4.19 eV", "formation_energy_in_r2scan_ev": 9.15, "correction_included_in_hse06_ev": 0.58, "bonds_of_the_added_Cr": "O at 1.89, O at 1.94, O at 2.00, O at 2.02 Å", "atoms_with_most_spin": [{"atom": "Cr108", "spin": 3.7}], "unpaired_electrons_tried_in_either_method": [0, 2, 4], "starts": {"HSE06": 1, "r²SCAN": 19}, "largest_force_ev_per_angstrom": 0.046, "relaxed_positions_of_atoms_that_moved_over_0.15_angstrom": {"Hf6": [1.94, 8.02, 2.53], "Hf10": [7.36, 0.24, 5.22], "Hf11": [2.59, 3.51, 5.99], "Hf16": [1.54, 0.71, 7.62], "Hf18": [5.05, 1.88, 6.93], "O19": [6.35, 9.79, 5.45], "O20": [6.06, 0.16, 6.84], "O27": [6.6, 7.11, 5.84], "O32": [1.18, 10.58, 9.06], "O34": [3.26, 10.74, 7.83], "O37": [10.74, 6.78, 5.48], "O40": [8.95, 10.46, 9.37], "O44": [3.43, 10.33, 10.47], "O46": [3.72, 8.95, 5.58], "O49": [2.78, 8.28, 9.0], "O50": [2.69, 6.95, 4.39], "O55": [0.72, 8.26, 1.02], "O61": [1.7, 7.56, 6.68], "O62": [3.04, 4.36, 4.2], "O63": [3.73, 1.64, 5.14], "O66": [5.35, 3.61, 10.6], "O70": [2.51, 6.13, 2.13], "O73": [8.91, 0.35, 6.35], "O74": [10.36, 8.5, 8.63], "O76": [2.65, 1.21, 11.18], "O77": [8.52, 8.93, 6.56], "O82": [11.22, 0.26, 7.13], "O87": [6.27, 2.56, 8.37], "O90": [2.21, 1.12, 2.96], "Si91": [3.1, 7.56, 5.86], "Si92": [7.35, 8.54, 5.55], "Si98": [5.95, 2.28, 9.89], "Si99": [2.65, 9.87, 9.1], "Si102": [3.37, 5.72, 3.43], "Cr108": [4.74, 10.15, 6.62]}}]}